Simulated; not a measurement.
{"formula": "RbHf2(PO4)3", "space_group": "R-3c", "property": "band gap under pressure", "method": {"name": "r²SCAN, from cells of slightly less and more volume with the shape and atoms relaxed, at 0 K", "program": "dft", "known_error": "In our tests of r²SCAN on nine mostly stiff crystals without moments, the gap's dE/d ln V was on average 1.0 eV from the measured one and its dE/dP 7 meV per GPa, though a soft crystal's error per GPa can be many times that."}, "notes": ["The slopes leave out spin–orbit coupling, which can change them.", "The remaining notes are on the crystal's structure and ground state.", "The gap in r²SCAN is typically 20 to 30% too narrow, by our tests."], "structure": {"cell": {"a": 8.658, "c": 24.414}, "sites": [["Rb", "6b", 0, 0, 0], ["Hf", "12c", 0, 0, 0.1513], ["P", "18e", 0.2847, 0, 0.25], ["O", "36f", 0.0262, 0.2011, 0.9001], ["O", "36f", 0.0562, 0.2145, 0.2008]], "relaxed_in": "r²SCAN", "starting_structure": "a calculated one from the Materials Cloud three-dimensional crystals database, as copied in the data set Massive Atomic Diversity"}, "values": {"gap_slope_with_pressure_meV_per_GPa": 43.9, "gap_slope_with_log_volume_eV": -5.56, "least_direct_gap_slope_with_log_volume_eV": -5.53, "hydrostatic_bulk_modulus_GPa": 126}, "ground_state": {"method": "r²SCAN", "program": "dft", "energy_above_hull_meV_per_atom": 0, "band_gap_eV": 5.84, "band_gap_with_spin_orbit_eV": 5.8, "magnetic_order": "none"}, "notes_on_the_results": {"notes": ["With 2% less and more volume (steps of 0.02 in ln V), and the shape and atoms relaxed, the pressure changes by +2.59 and −2.47 GPa, which is a bulk modulus of 126 GPa. Each 1% of volume changes a by 0.42% and c by 0.16%.", "The r²SCAN gap changes by +109 meV when squeezed and by −114 meV when stretched, so dE/d ln V is −5.56 eV and dE/dP is 43.9 meV per GPa.", "The least direct gap changes by +108 meV when squeezed and by −113 meV when stretched, so its dE/d ln V is −5.53 eV and its dE/dP is 43.7 meV per GPa."]}, "run_times": {"this_property": ["r²SCAN relaxation in a fixed cell, 7 runs (36 atoms, 108 k-points): from 17 s (2 steps) to 49 s (7 steps) on 16 vCPUs (AMD EPYC), summing to 3.3 min.", "r²SCAN single point with band energies, 3 runs (36 atoms, 25 k-points, bands at 27 k-points): 15 to 17 s each on 16 vCPUs (AMD EPYC), summing to 48 s.", "Together these used 65 vCPU-minutes."]}}